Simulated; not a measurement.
{"formula": "Ag2Ta2(P2O7)3", "space_group": "P6_3/m", "property": "relaxed structure and formation energy", "method": {"name": "r²SCAN", "program": "dft", "known_error": "On oxides and halides in our tests, it missed measured formation enthalpies by 0.07 eV per atom and volumes by 1% on average. Its competing phases and elements may have used any of our builds. Put on one zero, their energies agreed within 0.13 meV per atom in nine of ten, but about one magnetic run in fifty ended in another state."}, "notes": ["A learned potential took the relaxation's first steps, and DFT finished it. No distortion of lower symmetry was looked for, except any that an order of spins or orbitals brings, so the crystal may be unstable against one.", "The values with spin–orbit coupling rest on a further run, with no atom moved. All the others leave it out.", "The hull is built from a list of measured and predicted phases of these elements, in the same method. Most of those were relaxed by a learned potential and then loosely by DFT, which in a few left the potential's cell as it was.", "In our tests the cohesive energies of 22 transition metals missed by 0.4 eV per atom on average, and a compound carries its elements' errors in proportion.", "A label such as Ag1 counts that element's sites, in the structure's order.", "The formation energy is relative to fcc Ag, bcc Ta, black P (measured enthalpies usually start from red P or else from white P, which lies higher) and O₂ molecules.", "Our list of phases has no other structure of this formula, so none was compared.", "r²SCAN puts Cu's and Ag's filled d levels too high, so such a compound's gap is typically 0.8 to 1.5 eV too narrow, and can close.", "With spin–orbit coupling a gap in r²SCAN is usually too narrow, so it needn't be nearer the real one than the gap without."], "caution": "Some of these results are doubtful; see the notes after them.", "structure": {"cell": {"a": 9.068, "c": 12.821}, "sites": [["Ag", "2a", 0, 0, 0.25], ["Ag", "2b", 0, 0, 0], ["Ta", "4f", "1/3", "2/3", 0.02], ["P", "12i", 0.0192, 0.365, 0.635], ["O", "6h", 0.4426, 0.398, 0.25], ["O", "12i", 0.059, 0.2266, 0.6276], ["O", "12i", 0.1376, 0.523, 0.5698], ["O", "12i", 0.1672, 0.688, 0.1075]], "relaxed_in": "r²SCAN", "before_relaxation": {"source": "a guess, made by putting other elements into another crystal's structure, and relaxing or resizing it with learned potentials", "space_group": "P6_3/m", "cell": {"a": 9.203, "c": 12.824}, "sites": [["Ag", "2a", 0, 0, 0.25], ["Ag", "2b", 0, 0, 0], ["Ta", "4f", "1/3", "2/3", 0.0197], ["P", "12i", 0.0174, 0.3653, 0.635], ["O", "6h", 0.4436, 0.3947, 0.25], ["O", "12i", 0.0419, 0.2196, 0.6277], ["O", "12i", 0.1426, 0.5178, 0.57], ["O", "12i", 0.1629, 0.6747, 0.1079]]}}, "values": {"formation_energy_eV_per_atom": -2.323, "energy_above_hull_meV_per_atom": 0, "cohesive_energy_eV_per_atom": 5.6, "band_gap_eV": 2.14, "gap_is_direct": true, "least_direct_gap_eV": 2.14, "density_g_per_cm3": 4.0, "volume_Å3_per_atom": 14.73, "magnetic_order": "none", "formation_energy_with_spin_orbit_eV_per_atom": -2.321, "band_gap_with_spin_orbit_eV": 1.95, "least_direct_gap_with_spin_orbit_eV": 1.95, "dimensions_of_bonding": 3, "is_polar": false, "nearest_neighbours_Å": {"P–O": 1.47, "Ta–O": 1.96, "Ag–O": 2.42}, "neighbours": {"Ag1": "6 O at 2.42 Å [AgO₆ trigonal prism]", "Ag2": "6 O at 2.47 Å [AgO₆ octahedron, angles 81 to 99°]", "Ta": "6 O at 1.96 Å [TaO₆ octahedron, angles 85 to 95°]", "P": "4 O at 1.47 to 1.60 Å", "O1": "2 P at 1.60 Å (134° apart)", "O2": "1 P at 1.47 Å and 2 Ag at 2.42 and 2.47 Å", "O3 and O4": "1 P at 1.54 to 1.55 Å and 1 Ta at 1.96 Å (P–O–Ta 151 to 156°)"}, "shortest_distances_of_other_pairs_Å": {"Ag–Ag": 3.21}, "lowest_mixture_of_other_formulas": [{"formula": "AgTaP2O6(P2O7)", "space_group": "P2_12_12_1", "share_of_atoms": 0.613, "formation_energy_eV_per_atom": -2.291, "structure_is_from": "the Materials Project"}, {"formula": "TaO(PO4)", "space_group": "Pnma", "share_of_atoms": 0.226, "formation_energy_eV_per_atom": -2.812, "structure_is_from": "the Materials Project"}, {"formula": "AgPO3", "space_group": "P2_1/c", "share_of_atoms": 0.161, "formation_energy_eV_per_atom": -1.708, "structure_is_from": "the Materials Project"}], "energy_above_that_mixture_meV_per_atom": -9}, "notes_on_the_results": {"notes": ["Through its 6 O, each Ag shares faces with 2 Ag, and corners with 6 P. Through its 6 O, Ta shares corners with 6 P. Through its 4 O, P shares corners with 2 Ag, 2 Ta and 1 P (P–O–P 134°).", "The relaxed crystal is itself among the listed phases, one built by analogy with a form of Na₂Ta₂P₆O₂₁.", "No moments survive from a start with parallel spins.", "The band gap is direct, at Γ.", "Its band edges weren't searched for again with spin–orbit coupling, so its gap with that may be too wide."]}, "run_times": {"relaxation_and_ground_state": ["The learned potential PET-MAD, first guess at the structure, which DFT may not use (62 atoms): 21 s on 4 vCPUs (AMD EPYC).", "r²SCAN single point, 3 runs (62 atoms): from 12 s (18 k-points) to 22 s (18 k-points, spin-polarised) on 16 vCPUs (AMD EPYC), summing to 48 s.", "r²SCAN relaxation (62 atoms, 18 k-points, 7 steps): 19 s on 16 vCPUs (AMD EPYC).", "r²SCAN single point with band energies, 2 runs (62 atoms, 18 k-points): 28 s (bands at 24 k-points) and 46 s (bands at 36 k-points) on 16 vCPUs (AMD EPYC).", "r²SCAN+SOC single point with band energies (62 atoms, 18 k-points, bands at 9 k-points): 55 s on 16 vCPUs (AMD EPYC).", "Together these used 54 vCPU-minutes."]}}